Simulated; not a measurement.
{"formula": "C8H6Mn2O6S3", "space_group": "P2_1/m", "property": "orbital make-up of the electronic states", "method": {"name": "r²SCAN+rVV10, with Löwdin's projections of the states", "program": "our DFT code", "known_error": "In our tests on 61 crystals, our DFT code and VASP agreed within 0.05 eV on a centre and 1 point on a share nine times in ten, but another choice of orbitals often changes a share by 10 to 60% of itself, and typically moves a centre by 0.1 eV, or by 0.3 for an early metal's d and 0.7 for a metal's p."}, "notes": ["Our DFT code projects the states on free atoms' orbitals, made orthogonal by Löwdin's method, and our own script averages over energy, so counts and shares are approximate.", "A shell's centre is the mean energy of the middle 80% of its filled states, over all its element's atoms, and its marks are the means around their 10% and 90% points. Its count includes its share of the bonds, so a formally empty shell has one too.", "What a shell has below the lowest energy that is counted, as in the 2s bands of N, O and F, is left out, so its count can be short.", "Energies are from the valence-band top, and states are counted down to −12 eV. A shell may have gaps between its marks, so its centre is a mean and needn't be a level. Weight in a distant band can pull a mark far out, and the centre too.", "The shares of the highest filled and the lowest empty state are means over any states that are degenerate with them. Those within 0.3 eV can differ, since a flatter band nearby can outweigh that state.", "The rest of the states lies in shells that aren't named, such as most elements' outer s, or in no orbital, as between the atoms. Most metals' empty p shells aren't projected on, so their neighbours' counts and shares take in part of that weight.", "The remaining notes are on the crystal's structure and ground state.", "In a crystal of molecules, the gap in r²SCAN+rVV10 was typically 35 to 45% narrower than by G₀W₀ in our tests."], "values": {"filled_shells": {"Mn 3d": {"electrons_per_atom": 6.0, "centre_eV": -1.35, "lower_mark_eV": -5.6, "upper_mark_eV": -0.1}, "H 1s": {"electrons_per_atom": 0.6, "centre_eV": -5.76, "lower_mark_eV": -9.8, "upper_mark_eV": -3.5}, "C 2p": {"electrons_per_atom": 2.5, "centre_eV": -5.56, "lower_mark_eV": -7.3, "upper_mark_eV": -3.0}, "O 2p": {"electrons_per_atom": 4.4, "centre_eV": -5.9, "lower_mark_eV": -8.6, "upper_mark_eV": -3.0}, "S 3p": {"electrons_per_atom": 4.0, "centre_eV": -3.35, "lower_mark_eV": -6.6, "upper_mark_eV": -0.9}}, "shares_within_0.3_eV_of_the_valence_band_top_percent": {"Mn 3d": 64, "O 2p": 15, "S 3p": 10, "C 2p": 9, "the rest": 2}, "shares_within_0.3_eV_of_the_conduction_band_bottom_percent": {"S 3p": 56, "Mn 3d": 21, "C 2p": 6, "O 2p": 3, "the rest": 14}, "shares_of_the_highest_filled_state_percent": {"Mn 3d": 71, "O 2p": 12, "C 2p": 7, "S 3p": 7, "the rest": 3}, "shares_of_the_lowest_empty_state_percent": {"S 3p": 59, "Mn 3d": 19, "C 2p": 5, "O 2p": 2, "the rest": 14}}, "structure": {"cell": {"a": 8.253, "b": 10.413, "c": 8.789, "beta": 113.69}, "sites": [["Mn", "2e", 0.1293, 0.25, 0.2537], ["Mn", "2e", 0.8229, 0.25, 0.8486], ["H", "4f", 0.2371, 0.5298, 0.8647], ["H", "4f", 0.2767, 0.6238, 0.713], ["H", "4f", 0.4343, 0.6243, 0.9247], ["C", "2e", 0.3639, 0.25, 0.3339], ["C", "2e", 0.8683, 0.25, 0.6659], ["C", "4f", 0.1423, 0.1232, 0.3937], ["C", "4f", 0.2944, 0.6182, 0.8422], ["C", "4f", 0.3363, 0.6257, 0.2317], ["O", "2e", 0.5162, 0.25, 0.3908], ["O", "2e", 0.9038, 0.25, 0.5524], ["O", "4f", 0.1589, 0.0397, 0.4845], ["O", "4f", 0.4408, 0.5456, 0.2835], ["S", "2e", 0.8201, 0.25, 0.1135], ["S", "4f", 0.0995, 0.1518, 0.0022]], "relaxed_in": "r²SCAN+rVV10", "starting_structure": "a measured one from the Crystallography Open Database"}, "ground_state": {"method": "r²SCAN+rVV10", "program": "our DFT code", "energy_above_hull_meV_per_atom": 307, "magnetic_order": "none"}, "notes_on_the_results": {"notes": ["The remaining notes are on the crystal's structure and ground state.", "Its volume ends 6% smaller than in the measured structure from which it began. The calculation leaves out thermal and zero-point expansion."]}, "run_times": {"this_property": ["Our DFT code, r²SCAN+rVV10 single point with density of states (50 atoms, 36 k-points, 336-point k-mesh for the density of states): 2.7 min on 16 vCPUs (Intel Xeon)."]}}